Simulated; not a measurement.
{"formula": "SrPdSn", "space_group": "P2_1/c", "property": "Bader charges", "method": {"name": "r²SCAN, with Bader's analysis of the density", "program": "our DFT code", "known_error": "In our tests on over 100 crystals, our DFT code's and VASP's mean charges of an element differed by 0.01 e in the median, and by about 0.3 e at most, in perchlorates, where our DFT code's match a calculation with all the electrons."}, "notes": ["A Bader charge is not an oxidation state: in a salt it's usually smaller, and in an alloy it also counts how the atoms share the space.", "Our own script averages the atoms' charges, and gives any maximum of the density on a bond between two like atoms of a non-metal or metalloid to those atoms.", "Electrons between the atoms, as in an electride, count as an atom's unless the density has a maximum there.", "The values leave out spin–orbit coupling."], "values": {"mean_charges_e": {"Sr": 1.39, "Pd": -1.02, "Sn": -0.37}, "mean_basin_volumes_Å3": {"Sr": 20.8, "Pd": 27.7, "Sn": 31.8}}, "structure": {"cell": {"a": 6.683, "b": 6.796, "c": 8.372, "beta": 122.47}, "sites": [["Sr", "4e", 0.2135, 0.1399, 0.4146], ["Pd", "4e", 0.3718, 0.5948, 0.3188], ["Sn", "4e", 0.2436, 0.6265, 0.5669]], "relaxed_in": "r²SCAN", "starting_structure": "a calculated one from the Alexandria database"}, "ground_state": {"method": "r²SCAN", "program": "our DFT code", "energy_above_hull_meV_per_atom": 0, "magnetic_order": "none"}, "run_times": {"this_property": ["Our DFT code, r²SCAN single point with Bader charges (12 atoms, 280 k-points): 11 s on 16 vCPUs (AMD EPYC)."]}}